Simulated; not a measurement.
{"formula": "Al2RhBr8", "space_group": "C2/m", "property": "electric field gradients and quadrupole couplings", "method": {"name": "r²SCAN+rVV10", "program": "dft", "known_error": "In our tests on 74 crystals, none a known magnet or with a U, 83 quadrupole couplings lay typically 10% from the measured ones, but small ones can be far off, and in four salts with nearly degenerate d orbitals Fe's Mössbauer splittings were mostly 1.6 to 3 times too large."}, "notes": ["The gradients are for atoms at rest. Vzz is the tensor's principal value of largest size. A coupling is the size of eQVzz/h, for the isotope's tabulated quadrupole moment Q (Stone, IAEA, INDC(NDS)-0833, 2021). A site's number counts its element's sites in the structure's order.", "The gradients are those of the magnetic state, whose order, uneven filling of the orbitals or slight distortion can give a site a gradient or an asymmetry that the structure's symmetry forbids. Where it makes a site's atoms differ, the largest is given. An NQR line leaves out the hyperfine field of that order, which would split it.", "The remaining notes are on the crystal's structure and ground state.", "Without a U, the gap in r²SCAN+rVV10 of a compound with moments on an open d shell can be several times too narrow.", "r²SCAN+rVV10 can choose the wrong magnetic order, or give one to a crystal that really has none."], "caution": "The crystal's structure or ground state is in some doubt; see the notes after the results.", "structure": {"cell": {"a": 13.258, "b": 7.924, "c": 6.256, "beta": 89.26}, "sites": [["Al", "4i", 0.1779, 0, 0.617], ["Rh", "2a", 0, 0, 0], ["Br", "4i", 0.1769, 0, 0.2501], ["Br", "4i", 0.3398, 0, 0.7262], ["Br", "8j", 0.0808, 0.2212, 0.7658]], "relaxed_in": "r²SCAN+rVV10", "starting_structure": "a calculated one from the Alexandria database"}, "values": {"sites": {"Al": {"Vzz_1e21_V_per_m2": 1.71, "asymmetry": 0.71, "isotope": "27Al", "quadrupole_coupling_size_MHz": 6.05, "highest_NQR_line_MHz": 1.68}, "Rh": {"Vzz_1e21_V_per_m2": -8.99, "asymmetry": 0.12}, "Br1": {"Vzz_1e21_V_per_m2": 28.9, "asymmetry": 0.46, "Vzz_axis": "towards a neighbouring Al", "isotope": "79Br", "quadrupole_coupling_size_MHz": 215, "highest_NQR_line_MHz": 111}, "Br2": {"Vzz_1e21_V_per_m2": 30.7, "asymmetry": 0.02, "Vzz_axis": "towards a neighbouring Al", "isotope": "79Br", "quadrupole_coupling_size_MHz": 229, "highest_NQR_line_MHz": 115}, "Br3": {"Vzz_1e21_V_per_m2": -33.4, "asymmetry": 0.21, "Vzz_axis": "at 90° to its shortest bond (to Al)", "isotope": "79Br", "quadrupole_coupling_size_MHz": 249, "highest_NQR_line_MHz": 126}}}, "ground_state": {"method": "r²SCAN+rVV10", "program": "dft", "energy_above_hull_meV_per_atom": 61, "magnetic_order": "antiferromagnetic", "kind_of_order_is_decided_in_this_method": false}, "notes_on_the_results": {"notes": ["By Löwdin's projections, Br1's p orbital along the axis of Vzz holds 1.61 electrons, and the two across it 1.87 each on average; Br2's p orbital along the axis of Vzz holds 1.62 electrons, and the two across it 1.89 each on average; Br3's p orbital along the axis of Vzz holds 1.93 electrons, and the two across it 1.66 each on average. These counts move charge from anions to cations, so they compare only between sites with like neighbours, and to about 0.03 electron. In our tests such counts followed large changes of a gradient, but not always those of about 10%.", "The remaining notes are on the crystal's structure and ground state.", "The crystal's relaxation moved far from the starting structure.", "The magnetic order is undecided, since the lowest states are too close to rank with confidence.", "The gap depends on the order: in r²SCAN+rVV10 and on the same k-points, another state, with a net moment of 1.0 μB per formula unit, has a gap that is 0.08 eV narrower.", "The ground state leaves out spin–orbit coupling, which is strong on Rh, and can change or remove the moments, and with them the order and any gap."]}, "run_times": {"this_property": ["r²SCAN+rVV10 single point with electric field gradients (22 atoms, 72 k-points, spin-polarised): 72 s on 16 vCPUs (Intel Xeon).", "r²SCAN+rVV10 single point (22 atoms, 72 k-points, spin-polarised): 60 s on 16 vCPUs (Intel Xeon).", "Together these used 35 vCPU-minutes."]}}